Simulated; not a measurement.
{"series": "Ti(N(CH3)2)2(C2H5)Cl* + H* → Ti(N(CH3)2)2Cl* + C2H6*, on the clean faces of conductors", "what_changes": "the face", "about": "These values are gathered from the members' own records, and the series may have further members that aren't given here. A pair of members is compared in the methods that have both. The methods disagree on it if two put it in opposite orders, each by more than any stated margin, and it's otherwise too close to tell if one is within that margin. Signs are counted likewise. A percentage is null where the mean size is within the margin. Agreement between methods doesn't show that they're right.", "quantities": [{"quantity": "the reaction's energy, in eV", "methods_and_checks": ["Plane-wave PAW DFT. rev-vdW-DF2 made the structures and vibrations, from starts that learned potentials proposed, and r²SCAN+rVV10, optB88-vdW and RPBE are single points on those structures. optB88-vdW is close kin to rev-vdW-DF2, so their agreement shows little, and RPBE has no dispersion, so it binds large fragments too weakly. A star marks what is adsorbed. Each fragment is alone in its cell on a clean face, where a film that grows is crowded and rough. Energies are electronic, with no zero-point energy unless they say so. Against 9 binding energies of H, O and small molecules on Ru, Rh and Ir, derived from measurements, the mean absolute error was 0.33 eV (29% of the mean size) in rev-vdW-DF2, 0.49 (43%) in r²SCAN+rVV10, 0.33 (29%) in optB88-vdW and 0.29 (25%) in RPBE. In rev-vdW-DF2, all of them were too strong. RPBE's error is mostly that of NH₃ and two alkanes, which it binds too weakly or not at all. In rev-vdW-DF2, 7 differences between them of over 0.2 eV (0.61 on average) were 25% off, and 100% had the right sign. So rev-vdW-DF2 missed our pass mark (0.2 eV and 25%, with differences under 50% off and 85% right in sign). Trends between faces are barely tested. No measured case had a halogen, a precursor or a large ligand, or was on Mo or a compound. In all 26 whole reactions that were checked against tabulated enthalpies (of metal halides, carbonyls and RuO₄), all four methods put the way from the gaseous precursor to the film too far uphill, by a mean 1.6 to 1.9 eV a molecule (47% to 57% of the mean size). Their spread doesn't show this error, and how it's shared among the steps is unknown."], "members": [{"member": "Al₃Ti(110)", "rev-vdW-DF2": -0.73, "r²SCAN+rVV10": -0.68, "optB88-vdW": -0.77, "RPBE": -1.51}, {"member": "γ-TiAl(110)", "rev-vdW-DF2": -0.21, "r²SCAN+rVV10": -0.13, "optB88-vdW": -0.25, "RPBE": -0.99}], "agreement": {"margin": 0.05, "all methods but RPBE": {"on_each_member's_sign": {"agree": 2, "disagree": 0}, "on_each_pair's_order": {"agree": 1, "disagree": 0}}, "all methods": {"on_each_member's_sign": {"agree": 2, "disagree": 0}, "on_each_pair's_order": {"agree": 1, "disagree": 0}}, "r²SCAN+rVV10 against rev-vdW-DF2": {"on_each_member's_sign": {"agree": 2, "disagree": 0}, "on_each_pair's_order": {"agree": 1, "disagree": 0}, "mean_difference": 0.065, "mean_absolute_difference_as_percent_of_the_mean_size": 13.8, "mean_absolute_difference_in_changes_between_members_as_percent_of_their_mean_size": 5.8}, "optB88-vdW against rev-vdW-DF2": {"on_each_member's_sign": {"agree": 2, "disagree": 0}, "on_each_pair's_order": {"agree": 1, "disagree": 0}, "mean_difference": -0.04, "mean_absolute_difference_as_percent_of_the_mean_size": 8.5, "mean_absolute_difference_in_changes_between_members_as_percent_of_their_mean_size": 0.0}, "RPBE against rev-vdW-DF2": {"on_each_member's_sign": {"agree": 2, "disagree": 0}, "on_each_pair's_order": {"agree": 1, "disagree": 0}, "mean_difference": -0.78, "mean_absolute_difference_as_percent_of_the_mean_size": 166.0, "mean_absolute_difference_in_changes_between_members_as_percent_of_their_mean_size": 0.0}}}, {"quantity": "the barrier, as the rise from the reactants to the highest of them, the top and the products, in eV", "methods_and_checks": ["Plane-wave PAW DFT. rev-vdW-DF2 made the structures and vibrations, from starts that learned potentials proposed, and r²SCAN+rVV10, optB88-vdW and RPBE are single points on those structures. optB88-vdW is close kin to rev-vdW-DF2, so their agreement shows little, and RPBE has no dispersion, so it binds large fragments too weakly. A star marks what is adsorbed. Each fragment is alone in its cell on a clean face, where a film that grows is crowded and rough. Energies are electronic, with no zero-point energy unless they say so. Against 15 barriers of small molecules on Ru, Rh, Ir and NiAl, derived from measurements (three are those of functionals that match molecular beams, one of them RPBE), the mean absolute error was 0.41 eV (46% of the mean size) in rev-vdW-DF2, 0.50 (55%) in r²SCAN+rVV10, 0.35 (39%) in optB88-vdW and 0.16 (18%) in RPBE. On average rev-vdW-DF2 put the 7 from the gas 0.56 eV (77%) too low, the 5 splittings on the surface 0.29 eV (31%) too low and the 3 recombinations 0.28 eV (22%) too high. In rev-vdW-DF2, 29 differences between them of over 0.2 eV (0.87 on average) were 58% off, and 86% had the right sign. So rev-vdW-DF2 missed our pass mark (0.2 eV and 25%, with differences under 50% off and 85% right in sign). RPBE met it. Trends between faces are barely tested. No measured case had a halogen, a precursor or a large ligand, or was on Mo or a silicide. In all 26 whole reactions that were checked against tabulated enthalpies (of metal halides, carbonyls and RuO₄), all four methods put the way from the gaseous precursor to the film too far uphill, by a mean 1.6 to 1.9 eV a molecule (47% to 57% of the mean size). Their spread doesn't show this error, and how it's shared among the steps is unknown."], "members": [{"member": "Al₃Ti(110)", "rev-vdW-DF2": 0.58, "r²SCAN+rVV10": 0.63, "optB88-vdW": 0.57, "RPBE": 0.34}, {"member": "γ-TiAl(110)", "rev-vdW-DF2": 1.14, "r²SCAN+rVV10": 1.23, "optB88-vdW": 1.13, "RPBE": 0.92}], "agreement": {"margin": 0.05, "all methods but RPBE": {"on_each_member's_sign": {"agree": 2, "disagree": 0}, "on_each_pair's_order": {"agree": 1, "disagree": 0}}, "all methods": {"on_each_member's_sign": {"agree": 2, "disagree": 0}, "on_each_pair's_order": {"agree": 1, "disagree": 0}}, "r²SCAN+rVV10 against rev-vdW-DF2": {"on_each_member's_sign": {"agree": 2, "disagree": 0}, "on_each_pair's_order": {"agree": 1, "disagree": 0}, "mean_difference": 0.07, "mean_absolute_difference_as_percent_of_the_mean_size": 8.1, "mean_absolute_difference_in_changes_between_members_as_percent_of_their_mean_size": 7.1}, "optB88-vdW against rev-vdW-DF2": {"on_each_member's_sign": {"agree": 2, "disagree": 0}, "on_each_pair's_order": {"agree": 1, "disagree": 0}, "mean_difference": -0.01, "mean_absolute_difference_as_percent_of_the_mean_size": 1.2, "mean_absolute_difference_in_changes_between_members_as_percent_of_their_mean_size": 0.0}, "RPBE against rev-vdW-DF2": {"on_each_member's_sign": {"agree": 2, "disagree": 0}, "on_each_pair's_order": {"agree": 1, "disagree": 0}, "mean_difference": -0.23, "mean_absolute_difference_as_percent_of_the_mean_size": 26.7, "mean_absolute_difference_in_changes_between_members_as_percent_of_their_mean_size": 3.6}}}]}